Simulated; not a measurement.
{"conductor": "CuAl2 (θ phase)", "space_group": "I4/mcm (140)", "shape": "a free-standing (101) film with both faces ending in Al that, as cut, lies 0.34 Å above the next layer, of Cu", "atoms_in_the_bare_cut's_repeat": "Al32Cu16", "nominal_thickness_nm_at_r²SCAN's_lattice": 3.0, "series": ["The (101) films of CuAl2 (θ phase) with both faces ending in Al that, as cut, lies 0.34 Å above the next layer, of Cu", "Conductors' bare films of about 3 nm in thickness"], "about": "The ballistic conductance counts the channels that are open along the current, with the atoms at rest. It's the most that this perfect periodic structure could pass, with ideal contacts, and isn't a resistivity: a real line conducts far less once it's longer than a mean free path, and roughness can scatter its surface's states most.", "method": "Plane-wave PAW DFT in VASP, in r²SCAN, PBEsol and RPBE, at 450 eV, with the datasets Al and Cu, about 15 Å of vacuum and no dipole correction. The structure is r²SCAN's, and in PBEsol and RPBE it's scaled evenly to that method's own bulk volume, without being relaxed again. The self-consistent run, which gives the work function, has a Gaussian smearing of 0.06 eV, and k-points that span 60 Å or more. In its fixed potential we took the bands and their slopes at 192 k-points in r²SCAN. Our own script then continued each level linearly across its cell of that mesh, found the chemical potential at 300 K, and averaged the number of open channels over the electrons' energies. The bulk's values are calculated likewise, along the same direction. The nominal thickness is that of a layer that holds the conductor's atoms at the bulk's mean volume for an atom. The excess energy is at 0 K, over as much of the bulk crystal as its atoms make. 1 fΩ m² is 10⁻¹⁵ Ω m², and one quantum is 77.5 µS.", "structure_found_by": "It's a flat cut through the crystal. It keeps r²SCAN's bulk lattice along its plane, in the shortest repeat. PBEsol relaxed all its atoms, both as cut and from a shaken start with no symmetry. The shaken one ended no lower, to within 13 meV, so r²SCAN then relaxed the other. Longer repeats and other packings weren't searched, so it needn't be the lowest form, and a real film might reconstruct or break up. r²SCAN's relaxation has 0.1 eV of smearing, and k-points that span 40 Å or more. With those it also tried a start with parallel moments and one with mixed signs. No moment of 0.1 μB stayed that lowers the cell by 3 meV, so the final runs start with no spin.", "tests": "Our sums gave free electrons' exact conductance within 1% in one, two and three dimensions, but they can miscount at a node or a small gap, usually upwards, unless the mesh there is very fine. Several metals' bulk conductances are within about 1% of those that a second code, our DFT code, gave by another method, and CoSi's and CuAl2's within 3%. A finer mesh moved most tested bulks' by at most about 1%. In seven films, of Cu, Ru, Mo, NiAl, MoP, CoSi and NbAs, a cutoff of 600 eV, 5 Å more vacuum, denser k-points or a finer mesh for the bands moved r²SCAN's conductance by at most 1.1%, its excess energy by 0.4% and its work function by 0.03 eV (0.7%). ", "lab_check": "The conductance hasn't been checked against measurements. The work functions missed our check, on 24 clean faces of ten elements, in films of 1.5 nm or more, against Derry, Kern and Worth's recommended values (as arXiv:1902.07811 quotes them). On average r²SCAN's were 0.28 eV (5.9%) off, PBEsol's 0.20 eV (4.2%) and RPBE's 0.41 eV (8.7%), mostly too low, where our mark was 5%. Their changes between faces were 38 to 43% off, against a mark of 35%, though about 89% had the right sign.", "results": {"r²SCAN": {"ballistic_conductance_along": {"[1-1-1]": {"in_quanta_of_2e2_over_h_per_nm_of_width": 21.6, "per_area_of_the_cross_section_per_fOhm_m2": 0.558, "the_bulk's_per_fOhm_m2": 0.955, "over_the_bulk's": 0.585, "quanta_with_the_chemical_potential_shifted_by_eV": {"-0.2": 22.3, "-0.1": 22.3, "+0.1": 21.2, "+0.2": 21.9}, "conductivity_over_the_bulk's_if_all_states_had_one_lifetime": 0.386}, "[010]": {"in_quanta_of_2e2_over_h_per_nm_of_width": 22.1, "per_area_of_the_cross_section_per_fOhm_m2": 0.572, "the_bulk's_per_fOhm_m2": 0.928, "over_the_bulk's": 0.617, "quanta_with_the_chemical_potential_shifted_by_eV": {"-0.2": 22.5, "-0.1": 22.8, "+0.1": 21.9, "+0.2": 22.7}, "conductivity_over_the_bulk's_if_all_states_had_one_lifetime": 0.393}}, "density_of_states_at_the_chemical_potential_per_eV_and_atom_of_the_conductor": 0.31, "the_bulk's_density_of_states": 0.309, "work_function_eV": 4.63, "excess_energy_eV_per_atom": 0.073, "excess_energy_per_nominal_surface_J_m2": 1.22}, "PBEsol": {"lengths_scaled_by": 1.0025, "ballistic_conductance_along": {"[1-1-1]": {"in_quanta_of_2e2_over_h_per_nm_of_width": 22.3, "per_area_of_the_cross_section_per_fOhm_m2": 0.576, "the_bulk's_per_fOhm_m2": 0.983, "over_the_bulk's": 0.586, "quanta_with_the_chemical_potential_shifted_by_eV": {"-0.2": 23.2, "-0.1": 23.3, "+0.1": 21.9, "+0.2": 22.9}, "conductivity_over_the_bulk's_if_all_states_had_one_lifetime": 0.385}, "[010]": {"in_quanta_of_2e2_over_h_per_nm_of_width": 22.9, "per_area_of_the_cross_section_per_fOhm_m2": 0.59, "the_bulk's_per_fOhm_m2": 0.954, "over_the_bulk's": 0.618, "quanta_with_the_chemical_potential_shifted_by_eV": {"-0.2": 23.3, "-0.1": 23.9, "+0.1": 22.7, "+0.2": 23.3}, "conductivity_over_the_bulk's_if_all_states_had_one_lifetime": 0.396}}, "density_of_states_at_the_chemical_potential_per_eV_and_atom_of_the_conductor": 0.332, "the_bulk's_density_of_states": 0.327, "work_function_eV": 4.58, "excess_energy_eV_per_atom": 0.079, "excess_energy_per_nominal_surface_J_m2": 1.32}, "RPBE": {"lengths_scaled_by": 1.0202, "ballistic_conductance_along": {"[1-1-1]": {"in_quanta_of_2e2_over_h_per_nm_of_width": 22.3, "per_area_of_the_cross_section_per_fOhm_m2": 0.565, "the_bulk's_per_fOhm_m2": 0.971, "over_the_bulk's": 0.582, "quanta_with_the_chemical_potential_shifted_by_eV": {"-0.2": 23.0, "-0.1": 23.5, "+0.1": 22.0, "+0.2": 22.8}, "conductivity_over_the_bulk's_if_all_states_had_one_lifetime": 0.378}, "[010]": {"in_quanta_of_2e2_over_h_per_nm_of_width": 23.1, "per_area_of_the_cross_section_per_fOhm_m2": 0.585, "the_bulk's_per_fOhm_m2": 0.943, "over_the_bulk's": 0.621, "quanta_with_the_chemical_potential_shifted_by_eV": {"-0.2": 23.5, "-0.1": 24.2, "+0.1": 22.7, "+0.2": 23.1}, "conductivity_over_the_bulk's_if_all_states_had_one_lifetime": 0.395}}, "density_of_states_at_the_chemical_potential_per_eV_and_atom_of_the_conductor": 0.344, "the_bulk's_density_of_states": 0.335, "work_function_eV": 4.42, "excess_energy_eV_per_atom": 0.062, "excess_energy_per_nominal_surface_J_m2": 0.99}}, "agreement_on_the_conductance_per_area": {"[1-1-1]": {"range_across_methods_as_percent_of_their_mean": 3, "it_is": "below the bulk's in every method"}, "[010]": {"range_across_methods_as_percent_of_their_mean": 3, "it_is": "below the bulk's in every method"}}, "inside_the_film": {"about": "In r²SCAN. The shares of the conductance along [1-1-1] weigh each state by its projections on the atoms' spheres, which favour d orbitals.", "layers": 48, "spacings_of_the_top_layers_in_the_bulk_and_here_A": [[0.34, 0.255], [0.34, 0.4], [1.192, 1.152]], "percent_of_the_conductance_by_layer_from_the_top": [["Al", 1.5], ["Cu", 3.3], ["Al", 1.3], ["Al", 1.2], ["Cu", 3.2], ["Al", 1.3], ["Al", 1.3], ["Cu", 3.5], ["Al", 1.5], ["Al", 1.5], ["Cu", 3.5], ["Al", 1.4], ["Al", 1.4], ["Cu", 3.4], ["Al", 1.4], ["Al", 1.5], ["Cu", 3.5], ["Al", 1.4], ["Al", 1.4], ["Cu", 3.5], ["Al", 1.5], ["Al", 1.5], ["Cu", 3.6], ["Al", 1.5], ["Al", 1.5], ["Cu", 3.6], ["Al", 1.5], ["Al", 1.5], ["Cu", 3.5], ["Al", 1.4], ["Al", 1.4], ["Cu", 3.5], ["Al", 1.5], ["Al", 1.4], ["Cu", 3.4], ["Al", 1.4], ["Al", 1.4], ["Cu", 3.5], ["Al", 1.5], ["Al", 1.5], ["Cu", 3.5], ["Al", 1.3], ["Al", 1.3], ["Cu", 3.2], ["Al", 1.2], ["Al", 1.3], ["Cu", 3.3], ["Al", 1.5]], "surface_states": {"about": "States with over three quarters of their weight within 5 Å of the outermost atoms. We haven't tested which of them are topological.", "percent_of_the_conductance": 0, "percent_of_the_atoms_that_lie_there": 38}}, "structure_in_r²SCAN": {"repeat_A": [[4.8699, 0.0, 0.0], [1.1798, 4.7248, 0.0]], "currents'_directions": {"[1-1-1]": [1.0, 0.0, 0.0], "[010]": [0.616, -0.788, 0.0]}, "atoms_A": [["Al", -0.282, 1.938, 7.55], ["Cu", 2.13, 1.72, 7.805], ["Al", 2.125, 4.226, 8.205], ["Al", 4.608, 4.871, 9.358], ["Cu", 3.399, 2.676, 9.709], ["Al", 0.972, 2.025, 10.05], ["Al", 2.163, 4.306, 11.234], ["Cu", 4.594, 3.621, 11.584], ["Al", 3.333, 1.42, 11.911], ["Al", 0.983, 2.004, 13.106], ["Cu", 0.904, 4.532, 13.453], ["Al", 3.338, 3.841, 13.784], ["Al", 3.34, 1.419, 14.984], ["Cu", 0.907, 0.724, 15.317], ["Al", 0.828, 3.256, 15.674], ["Al", 3.343, 3.832, 16.868], ["Cu", 2.085, 1.633, 17.201], ["Al", -0.348, 0.933, 17.544], ["Al", 0.827, 3.24, 18.74], ["Cu", 3.265, 2.545, 19.079], ["Al", 3.179, 5.076, 19.416], ["Al", -0.353, 0.932, 20.623], ["Cu", 4.433, 3.464, 20.963], ["Al", 2.0, 2.768, 21.298], ["Al", 3.171, 5.074, 22.502], ["Cu", 0.738, 4.378, 22.837], ["Al", 4.345, 2.185, 23.177], ["Al", 1.993, 2.766, 24.384], ["Cu", 1.907, 5.297, 24.721], ["Al", 4.344, 4.602, 25.06], ["Al", 4.34, 2.185, 26.256], ["Cu", 1.907, 1.485, 26.599], ["Al", 1.829, 4.011, 26.932], ["Al", 4.344, 4.586, 28.126], ["Cu", 3.084, 2.394, 28.483], ["Al", 0.652, 1.698, 28.816], ["Al", 1.833, 4.002, 30.016], ["Cu", 4.267, 3.31, 30.347], ["Al", 3.009, 1.113, 30.694], ["Al", 0.659, 1.698, 31.889], ["Cu", 0.578, 4.222, 32.216], ["Al", 3.008, 3.536, 32.566], ["Al", 3.019, 1.093, 33.75], ["Cu", 1.773, 5.166, 34.091], ["Al", 0.564, 2.972, 34.442], ["Al", 3.047, 3.616, 35.595], ["Cu", 1.861, 1.397, 35.995], ["Al", -0.596, 1.18, 36.25]]}, "run_times": ["r²SCAN relaxation of a bulk crystal, in VASP, 2 runs (6 atoms): 89 to 274 s each on 16 vCPUs (AMD EPYC).", "r²SCAN bands of a bulk crystal, in VASP (6 atoms): 454 s on 32 vCPUs (AMD EPYC).", "PBEsol relaxation of a bulk crystal, in VASP, 2 runs (6 atoms): 40 to 126 s each on 16 vCPUs (AMD EPYC).", "PBEsol bands of a bulk crystal, in VASP (6 atoms): 163 s on 32 vCPUs (AMD EPYC).", "RPBE relaxation of a bulk crystal, in VASP, 2 runs (6 atoms): 39 to 134 s each on 16 vCPUs (AMD EPYC).", "RPBE bands of a bulk crystal, in VASP (6 atoms): 176 s on 32 vCPUs (Intel Xeon).", "PBEsol relaxation of a film, in VASP, 2 runs (48 atoms): 5,987 to 6,478 s each on 32 vCPUs (AMD EPYC, Intel Xeon).", "r²SCAN relaxation of a film, in VASP (48 atoms): 13,052 s on 32 vCPUs (Intel Xeon).", "r²SCAN single point of a film, in VASP, 2 runs (48 atoms): 8,407 to 12,591 s each on 32 vCPUs (Intel Xeon).", "r²SCAN bands of a film, in VASP (48 atoms): 14,113 s on 32 vCPUs (Intel Xeon).", "r²SCAN single point of a bulk crystal, in VASP (6 atoms): 429 s on 16 vCPUs (Intel Xeon).", "PBEsol bands of a film, in VASP (48 atoms): 8,138 s on 32 vCPUs (Intel Xeon).", "PBEsol single point of a bulk crystal, in VASP (6 atoms): 196 s on 16 vCPUs (AMD EPYC).", "RPBE bands of a film, in VASP (48 atoms): 11,566 s on 32 vCPUs (AMD EPYC).", "RPBE single point of a bulk crystal, in VASP (6 atoms): 186 s on 16 vCPUs (AMD EPYC)."]}